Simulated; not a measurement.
{"formula": "CrI3", "space_group": "R-3", "property": "magnetic ground state among collinear orders", "method": {"name": "r²SCAN+U+rVV10 (U = 1 eV on Cr)", "program": "dft", "known_error": "On oxides and halides with a U in our tests, it told rightly whether a magnet has a net moment or is an antiferromagnet in 158 of 184, missed measured ordered moments by 0.3 μB on average, and gave an order to 10 of 11 that really have none. Its competing phases and elements may have used one too. Put on one zero, their energies agreed within 0.13 meV per atom in nine of ten, but about one magnetic run in fifty ended in another state."}, "notes": ["The moments are spins alone, and a site's is that within a sphere whose radius is about 0.4 of its atom's shortest bond.", "The values with spin–orbit coupling rest on a further run, with no atom moved and the spins started along c. All the others leave it out.", "In our tests on five chlorides and bromides, the gap in r²SCAN with a U was up to 1.5 eV too narrow.", "With spin–orbit coupling a gap in r²SCAN+U+rVV10 is usually too narrow, so it needn't be nearer the real one than the gap without."], "caution": "Some of these results are doubtful; see the notes after them.", "values": {"magnetic_order": "ferromagnetic", "kind_of_order_is_decided_in_this_method": true, "net_moment_μB_per_formula_unit": 3.0, "magnetisation_T": 0.25, "site_moments_μB": {"Cr": 3.19, "I": -0.1}, "with_spin_orbit": {"sizes_of_spin_moments_μB": {"Cr": 3.2}, "net_spin_moment_μB_per_formula_unit": 3.02}, "without_it_on_the_same_k_points": {"sizes_of_spin_moments_μB": {"Cr": 3.19}, "net_spin_moment_μB_per_formula_unit": 3.0}, "list_of_orders": [{"order": "parallel spins", "energy_meV_per_magnetic_atom": 0}, {"order": "spins opposed in none of the Cr–Cr pairs at 3.99 Å and half at 6.62 Å", "energy_meV_per_magnetic_atom": 2.4}, {"order": "spins opposed in none of the Cr–Cr pairs at 3.99 Å and all at 6.62 Å", "energy_meV_per_magnetic_atom": 4.7}, {"order": "spins opposed in 1/3 of the Cr–Cr pairs at 3.99 Å and none at 6.62 Å", "energy_meV_per_magnetic_atom": 15.1}, {"order": "spins opposed in all of the Cr–Cr pairs at 3.99 Å and all at 6.62 Å", "energy_meV_per_magnetic_atom": 31}]}, "measured": ["Measured: ordered moment 3 μB (for Cr, 4 K, neutron powder diffraction).", "Measured: saturation magnetisation 0.269 T (BiI3 type).", "Measured: saturation moment per atom 0.775 μB (BiI3 type).", "Measured: saturation moment per atom 0.75 μB (SQUID magnetometry)."], "structure": {"cell": {"a": 6.914, "c": 19.917}, "sites": [["Cr", "6c", 0, 0, 0.1663], ["I", "18f", 0.0014, 0.3518, 0.4212]], "relaxed_in": "r²SCAN+U+rVV10 (U = 1 eV on Cr)", "starting_structure": "a calculated one from the Open Quantum Materials Database"}, "ground_state": {"method": "r²SCAN+U+rVV10", "program": "dft", "energy_above_hull_meV_per_atom": 0}, "notes_on_the_results": {"notes": ["By their coarse meshes of k-points, the list's energies can be several meV off.", "This is the lowest state found from nine collinear starts. The list's distances and energies, per Cr, are from rougher runs with fewer k-points, on the structure relaxed from parallel spins. With the two compared states relaxed and with the full k-points, the best other state of short period lies 4.6 meV per Cr higher. An order that turns over less often, as with two layers up and two down, lies closer to parallel spins, at +2.4 meV per Cr with the full k-points, but isn't counted as the best other state. The list leaves out further states, from +15.8 up."]}}